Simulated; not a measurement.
{"formula": "TaO(PO4)", "space_group": "Pnma", "property": "core-level binding energy in X-ray photoemission", "of": {"line": "P 2p3/2"}, "method": {"name": "HSE06 without the valence electrons' spin–orbit coupling, with a core electron taken out of one atom in a supercell of 56 atoms, and the valence electrons relaxed (ΔSCF)", "program": "dft", "known_error": "In our tests without moments, this calculation in HSE06 missed 25 measured lines of B to Ti by 0.45 eV on average, mostly on the low side."}, "notes": ["The hole leaves the supercell charged. The DFT code adds 0.62 eV for its periodic images, with the electrons' permittivity of 3.3 to 3.6 that it gives in r²SCAN.", "Counted from the valence band's top, an energy tells as much of that top as of the atom's charge, and a spectrum that is counted from the Fermi level would lie higher.", "The energies are the calculation's own, with no measured line to set their scale. In the supercell, the DFT code's search for a lower state of the electrons was off. Satellites, vibrations and surfaces are left out.", "The remaining notes are on the crystal's structure and ground state.", "In a wide-gap oxide of Ti, V, Nb, Ta, Mo or W, the gap in r²SCAN is typically 0 to 15% below the measured edge of absorption, by our tests."], "structure": {"cell": {"a": 11.329, "b": 5.366, "c": 6.721}, "sites": [["Ta", "4c", 0.0625, 0.25, 0.1684], ["P", "4c", 0.346, 0.25, 0.9724], ["O", "4a", 0, 0, 0], ["O", "4c", 0.215, 0.25, 0.0295], ["O", "4c", 0.4186, 0.25, 0.1647], ["O", "8d", 0.1278, 0.5155, 0.3533]], "relaxed_in": "r²SCAN", "starting_structure": "a calculated one from the Materials Project"}, "values": {"binding_energy_from_the_valence_band_top_eV": 130.58, "counted_from": "the valence band's top"}, "ground_state": {"method": "r²SCAN", "program": "dft", "energy_above_hull_meV_per_atom": 0, "magnetic_order": "none"}, "notes_on_the_results": {"notes": ["The same calculation in plain r²SCAN gives 133.20 eV. Part of that difference is the core's own, and alike in all of the element's crystals.", "The remaining notes are on the crystal's structure and ground state.", "The crystal's relaxation began in space group P2_1/m with 28 atoms in the primitive cell, and ended within 0.03 Å of the higher symmetry of space group Pnma."]}, "run_times": {"this_property": ["HSE06 single point (28 atoms, 18 k-points): 58 s on 16 vCPUs (Intel Xeon).", "r²SCAN DFPT permittivity and Born charges with their ground state (28 atoms, 24 k-points, 192-point k-mesh for the field's response in a reduced basis): 5.1 min on 16 vCPUs (AMD EPYC).", "pydefect, image-charge correction: 2 s on 4 vCPUs (Intel Xeon).", "HSE06 ΔSCF core-level binding energy from a ground state and a spin-polarised core-hole run (56 atoms, 9 k-points): 22 min on 16 vCPUs (Intel Xeon).", "r²SCAN single point (28 atoms, 18 k-points): 15 s on 4 vCPUs (Intel Xeon).", "r²SCAN ΔSCF core-level binding energy from a ground state and a spin-polarised core-hole run (56 atoms, 9 k-points): 1.9 min on 16 vCPUs (Intel Xeon).", "Together these used 8.0 vCPU-hours."]}}